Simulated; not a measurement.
{"material": "amorphous SiO₂/largely crystalline HfO₂ with an oxide layer of 50% Al and 50% Eu", "family": "dipole layers between amorphous silica and largely crystalline hafnia", "design": {"dopant": "Eu", "codopant": "Al", "share": 50}, "added_cations_1e14_per_cm2": {"Al": 3.63, "Eu": 3.63}, "method": "Learned potentials made this structure. NEP89 quenched the two films, and PET-MAD relaxed them, and then, with every mass set to 25 u, melted the middle of the stack at 5000 K, held it at 3200 K for 4.5 ps, cooled it to 1400 K in 9 ps and then to 100 K, and relaxed it. r²SCAN in VASP at 420 eV (PAW, Γ point, dipole correction) then relaxed it for up to 12 steps, towards 0.12 eV/Å. Atoms tagged 0 stayed where the potentials put them, and those tagged 2 moved as one body. A threshold shift is the vacuum step of a blank, which is the same stack with a layer of HfO₂, less this stack's. The learned potential is poor for open 4f shells, so it melted Y in place of Eu, and only the DFT relaxation tells the two apart. There Eu is trivalent, with its 4f electrons held in the core, so their levels are left out of the gap. Our DFT code has no PAW file of Eu, Gd or Yb with 4f in the core, so VASP calculated these cells. The undoped ones are our DFT code's.", "check_against_measurements": "This method missed its check: for six elements, differences between mean shifts were 0.32 V off, where 0.25 was allowed and predicting no change gives 0.44. That supports a large change's direction, and not its size. The other quantities are unchecked. Measured with Al alone, in other stacks: +40 mV for each 10¹⁴/cm² (Suarez-Segovia et al., IEEE Electron Device Letters), and +0.12 V for 0.56 nm of its oxide (Zheng et al., IEEE Transactions on Electron Devices, 2022). No measured shift was compared for Eu.", "limits": "There is no silicon channel, gate metal or fixed charge, and the layer was put at the interface by hand. The potentials have no explicit long-range electrostatics. PET-MAD's energies favour large dipoles more than r²SCAN's do, so it probably exaggerates differences between layers. The slab's free faces can set its gap. The melt's height is fixed by an assumed volume for each oxide, which the added thickness mostly repeats.", "note": "This is one small glass. Its step scatters from glass to glass by 0.6 to 1.2 V, depending on the layer, so only the mean of many is a prediction. A state's shares are of its weight inside VASP's PAW spheres, and another division would give other shares.", "zero_of_the_shifts": "The blank only adds HfO₂ to HfO₂, which should shift nothing, yet its vacuum step lies 0.26 ± 0.05 V from that of the stack with no layer, for an unknown cause. So the zero of these shifts is unsure by about that much, and those from the blank were mostly more negative than the measured ones. This layer's mean shift is negative from the blank and positive from the stack with no layer, so the calculation doesn't show which way it moves a threshold.", "threshold_shift_of_all_cells_V": {"mean": -0.202, "standard_error": 0.072, "cells": 128, "mean_from_the_stack_with_no_layer": 0.062}, "r2SCAN": {"vacuum_step_hafnia_less_silica_eV": -2.37, "slab_gap_eV": 2.98, "highest_filled_state_shares": {"O": 0.86, "Si": 0.0, "Hf": 0.0, "Al": 0.0, "Eu": 0.14}, "lowest_empty_state_shares": {"O": 0.14, "Si": 0.0, "Hf": 0.86, "Al": 0.0, "Eu": 0.0}, "threshold_shift_V": 1.019, "largest_force_left_eV_per_angstrom": 0.103, "dopants": {"Al": {"effective_coordination_number": 4.16, "oxygen_bond_angstrom": 1.782, "share_of_its_oxygens_on_Si": 0.44, "share_of_its_oxygens_on_Hf": 0.5}, "Eu": {"effective_coordination_number": 4.69, "oxygen_bond_angstrom": 2.265, "share_of_its_oxygens_on_Si": 0.53, "share_of_its_oxygens_on_Hf": 0.27}}, "Si_O_Si_bridges": 43, "oxygens_on_one_Si": 10, "O_O_bonds": 0}, "structure_from_the_learned_potentials": {"cell_angstrom": [10.5, 10.5, 29.0], "elements": "O O O O Si O O Si O Si O Si O O O O O Si Si O O Si Si Si O Si O O O Si O O O Si Si O O O Si O Si O O Si O Si O O Si O O O O O Si O O O O O O Si O Si Si O O O Si O O Si O O Hf O O O O O Hf O Hf Hf O O O Hf Hf O Hf Hf O O Hf Hf O O O O O O O O O Hf O O Hf Hf O O O O O O O Hf O O O Hf Hf Hf O Hf Hf O O O Hf O O O Hf O O O Hf O Hf O Hf O O O O Al Eu O O O O Eu Al Al Al O Eu Eu O O O O", "tags": "11101010110011101010101001111111010100000111000000000001100111001111000111221212221211212222211111112212122121221211212111211122221221122111212211111111111111111111", "positions_angstrom": [[2.871, 5.61, 11.708], [7.83, 8.341, 9.958], [10.223, 2.98, 15.384], [5.884, 2.443, 5.729], [2.94, 1.144, 11.516], [0.564, 1.267, 5.644], [5.869, 1.906, 12.505], [8.22, 1.629, 8.529], [8.907, 6.134, 9.665], [4.084, 5.263, 10.682], [4.979, 0.571, 7.495], [3.121, 4.092, 7.912], [6.758, 9.868, 11.931], [0.633, 9.133, 10.053], [0.62, 8.66, 12.746], [8.508, 2.124, 5.49], [9.341, 10.112, 11.482], [9.2, 8.319, 6.106], [1.485, 8.064, 9.223], [8.0, 7.351, 5.5], [5.747, 0.943, 10.063], [5.835, 0.018, 8.748], [8.11, 9.04, 11.409], [1.862, 1.843, 9.006], [3.276, 1.653, 5.86], [4.413, 7.767, 9.287], [8.451, 2.066, 10.04], [3.367, 4.87, 9.299], [10.49, 4.164, 10.223], [1.632, 5.537, 12.697], [9.722, 2.838, 12.602], [0.98, 6.557, 9.504], [7.012, 6.582, 7.777], [10.35, 5.71, 10.291], [3.934, 6.487, 6.399], [2.982, 8.271, 9.86], [9.583, 1.3, 7.726], [5.411, 6.386, 5.705], [4.66, 1.943, 6.679], [0.157, 7.94, 5.457], [6.974, 6.236, 6.176], [1.639, 0.286, 11.962], [3.14, 1.658, 9.992], [10.257, 3.637, 13.886], [1.915, 0.639, 7.915], [9.534, 1.0, 6.123], [1.792, 3.168, 8.044], [2.84, 7.321, 5.54], [8.152, 7.243, 8.738], [7.395, 0.229, 8.341], [2.162, 9.77, 5.654], [4.149, 7.168, 7.841], [7.429, 4.682, 5.858], [3.195, 5.057, 6.624], [1.643, 8.293, 6.037], [3.311, 2.368, 12.496], [4.926, 6.64, 10.348], [9.048, 9.944, 5.855], [7.467, 2.858, 7.771], [0.21, 6.054, 11.934], [4.973, 4.119, 11.359], [5.699, 0.577, 11.625], [4.41, 3.12, 7.768], [1.981, 0.748, 6.269], [4.772, 3.129, 12.671], [0.652, 1.697, 10.04], [5.411, 9.011, 9.117], [1.266, 4.176, 13.454], [7.337, 3.072, 6.163], [9.196, 7.953, 7.709], [1.437, 8.235, 7.634], [0.437, 9.712, 11.563], [3.622, 6.686, 16.07], [0.392, 8.446, 19.678], [2.096, 0.429, 23.115], [0.343, 6.827, 23.539], [5.599, 8.424, 17.908], [2.099, 9.675, 21.531], [4.947, 9.85, 14.118], [5.597, 9.683, 21.527], [9.095, 0.43, 23.113], [5.596, 7.156, 21.728], [9.185, 9.746, 19.386], [5.596, 0.432, 23.111], [0.21, 5.743, 19.596], [0.376, 0.523, 19.808], [5.596, 1.906, 21.721], [7.345, 2.349, 17.848], [7.347, 8.269, 22.011], [7.347, 4.387, 23.484], [5.596, 5.682, 23.116], [0.348, 3.015, 22.013], [3.847, 4.386, 23.488], [0.338, 3.238, 19.908], [0.177, 7.043, 17.967], [0.295, 1.889, 18.307], [5.568, 5.893, 17.644], [3.869, 3.283, 19.91], [2.536, 8.696, 17.663], [9.347, 3.315, 17.85], [0.346, 4.385, 23.484], [9.097, 7.151, 21.718], [3.668, 0.49, 19.452], [7.349, 6.829, 23.538], [7.335, 8.925, 19.861], [7.347, 3.019, 22.01], [2.096, 7.148, 21.725], [9.006, 8.35, 17.908], [3.845, 8.267, 22.015], [9.072, 4.654, 19.406], [7.346, 9.637, 23.486], [0.345, 9.634, 23.482], [7.369, 3.249, 19.725], [2.096, 1.898, 21.723], [8.834, 0.855, 18.224], [3.796, 8.472, 19.872], [3.844, 6.828, 23.543], [5.572, 4.653, 19.376], [9.097, 1.901, 21.723], [9.133, 5.732, 17.418], [5.442, 3.307, 17.863], [2.091, 4.566, 19.411], [3.846, 3.018, 22.013], [3.87, 7.107, 18.076], [5.066, 7.183, 13.679], [2.026, 9.798, 19.377], [2.096, 5.678, 23.116], [5.596, 4.434, 21.529], [3.846, 1.578, 23.539], [3.848, 9.636, 23.488], [3.963, 1.968, 18.102], [7.345, 1.58, 23.536], [9.094, 9.678, 21.528], [2.008, 6.07, 17.994], [5.459, 9.76, 19.405], [9.097, 4.428, 21.527], [0.346, 1.576, 23.542], [2.1, 3.001, 18.031], [7.275, 7.174, 17.736], [2.371, 9.06, 15.055], [9.096, 5.681, 23.11], [7.387, 5.857, 19.421], [0.347, 8.264, 22.01], [2.098, 4.427, 21.532], [6.013, 0.865, 18.365], [1.885, 6.67, 13.83], [8.263, 8.015, 12.677], [2.124, 7.347, 15.463], [5.387, 5.629, 15.221], [1.32, 0.315, 17.516], [3.878, 5.75, 19.604], [7.44, 3.573, 16.262], [4.137, 10.492, 11.725], [9.955, 7.174, 13.862], [2.56, 10.086, 16.44], [9.892, 2.641, 10.828], [9.084, 4.204, 16.137], [9.39, 5.02, 14.418], [6.535, 8.609, 14.146], [3.484, 8.751, 13.191], [0.447, 7.272, 15.971], [3.74, 0.829, 16.558], [4.888, 3.955, 14.013], [7.164, 7.128, 15.752]]}, "structure_after_r2SCAN": {"cell_angstrom": [10.5, 10.5, 29.0], "elements": "O O O O Si O O Si O Si O Si O O O O O Si Si O O Si Si Si O Si O O O Si O O O Si Si O O O Si O Si O O Si O Si O O Si O O O O O Si O O O O O O Si O Si Si O O O Si O O Si O O Hf O O O O O Hf O Hf Hf O O O Hf Hf O Hf Hf O O Hf Hf O O O O O O O O O Hf O O Hf Hf O O O O O O O Hf O O O Hf Hf Hf O Hf Hf O O O Hf O O O Hf O O O Hf O Hf O Hf O O O O Al Eu O O O O Eu Al Al Al O Eu Eu O O O O", "tags": "11101010110011101010101001111111010100000111000000000001100111001111000111221212221211212222211111112212122121221211212111211122221221122111212211111111111111111111", "positions_angstrom": [[2.816, 5.565, 11.71], [7.773, 8.348, 9.918], [10.12, 2.885, 15.377], [5.884, 2.443, 5.729], [2.864, 1.089, 11.468], [0.564, 1.267, 5.644], [5.766, 1.861, 12.516], [8.22, 1.629, 8.529], [8.891, 6.142, 9.677], [4.05, 5.246, 10.693], [4.979, 0.571, 7.495], [3.121, 4.092, 7.912], [6.686, 9.871, 11.891], [0.556, 9.132, 9.956], [0.548, 8.528, 12.574], [8.508, 2.124, 5.49], [9.277, 10.103, 11.442], [9.2, 8.319, 6.106], [1.449, 8.038, 9.208], [8.0, 7.351, 5.5], [5.741, 0.979, 10.037], [5.835, 0.018, 8.748], [8.031, 9.05, 11.361], [1.862, 1.843, 9.006], [3.276, 1.653, 5.86], [4.383, 7.762, 9.295], [8.44, 2.038, 10.046], [3.353, 4.864, 9.303], [10.438, 4.106, 10.142], [1.569, 5.448, 12.688], [9.736, 2.722, 12.574], [0.959, 6.528, 9.503], [7.012, 6.582, 7.777], [10.326, 5.654, 10.252], [3.934, 6.487, 6.399], [2.938, 8.241, 9.883], [9.583, 1.3, 7.726], [5.411, 6.386, 5.705], [4.66, 1.943, 6.679], [0.157, 7.94, 5.457], [6.974, 6.236, 6.176], [1.599, 0.175, 11.917], [3.141, 1.665, 9.977], [10.22, 3.529, 13.864], [1.915, 0.639, 7.915], [9.534, 1.0, 6.123], [1.792, 3.168, 8.044], [2.84, 7.321, 5.54], [8.152, 7.243, 8.738], [7.395, 0.229, 8.341], [2.162, 9.77, 5.654], [4.149, 7.168, 7.841], [7.429, 4.682, 5.858], [3.195, 5.057, 6.624], [1.643, 8.293, 6.037], [3.191, 2.302, 12.475], [4.884, 6.633, 10.369], [9.048, 9.944, 5.855], [7.467, 2.858, 7.771], [0.154, 5.917, 11.902], [4.905, 4.084, 11.39], [5.628, 0.57, 11.578], [4.41, 3.12, 7.768], [1.981, 0.748, 6.269], [4.647, 3.058, 12.664], [0.672, 1.666, 10.066], [5.361, 9.028, 9.148], [1.228, 4.096, 13.48], [7.337, 3.072, 6.163], [9.196, 7.953, 7.709], [1.437, 8.235, 7.634], [0.359, 9.663, 11.475], [3.479, 6.684, 15.947], [0.189, 8.407, 19.476], [1.866, 0.364, 22.861], [0.113, 6.763, 23.286], [5.355, 8.431, 17.694], [1.869, 9.611, 21.277], [4.711, 9.782, 14.054], [5.366, 9.618, 21.274], [8.865, 0.366, 22.859], [5.366, 7.092, 21.474], [8.974, 9.716, 19.148], [5.366, 0.368, 22.858], [0.01, 5.675, 19.431], [0.145, 0.483, 19.539], [5.366, 1.842, 21.468], [7.106, 2.313, 17.619], [7.117, 8.205, 21.757], [7.116, 4.323, 23.231], [5.365, 5.618, 22.862], [0.117, 2.951, 21.759], [3.617, 4.322, 23.234], [0.108, 3.168, 19.668], [-0.034, 6.978, 17.813], [0.07, 1.852, 18.027], [5.378, 5.912, 17.563], [3.654, 3.219, 19.678], [2.357, 8.681, 17.446], [9.076, 3.234, 17.682], [0.116, 4.321, 23.231], [8.866, 7.086, 21.465], [3.429, 0.441, 19.2], [7.119, 6.765, 23.284], [7.101, 8.838, 19.584], [7.117, 2.955, 21.757], [1.866, 7.084, 21.471], [8.83, 8.298, 17.736], [3.615, 8.203, 21.761], [8.869, 4.589, 19.198], [7.116, 9.573, 23.232], [0.114, 9.57, 23.228], [7.126, 3.196, 19.5], [1.866, 1.834, 21.47], [8.572, 0.791, 17.982], [3.577, 8.431, 19.653], [3.614, 6.764, 23.289], [5.354, 4.603, 19.168], [8.867, 1.837, 21.47], [8.992, 5.646, 17.264], [5.214, 3.304, 17.621], [1.868, 4.517, 19.188], [3.615, 2.954, 21.759], [3.66, 7.074, 17.922], [5.004, 7.1, 13.557], [1.79, 9.769, 19.131], [1.865, 5.614, 22.863], [5.365, 4.37, 21.276], [3.615, 1.514, 23.285], [3.617, 9.572, 23.234], [3.749, 1.947, 17.879], [7.115, 1.515, 23.283], [8.863, 9.614, 21.274], [1.804, 6.037, 17.817], [5.207, 9.746, 19.176], [8.867, 4.364, 21.273], [0.116, 1.512, 23.289], [1.87, 2.951, 17.826], [7.044, 7.213, 17.684], [2.155, 9.028, 14.858], [8.866, 5.617, 22.857], [7.206, 5.802, 19.252], [0.117, 8.2, 21.756], [1.868, 4.363, 21.278], [5.762, 0.861, 18.169], [1.772, 6.601, 13.796], [8.149, 8.004, 12.605], [1.975, 7.354, 15.382], [5.299, 5.537, 15.155], [1.07, 0.257, 17.269], [3.647, 5.676, 19.418], [7.242, 3.573, 16.065], [4.083, 10.462, 11.628], [9.807, 7.11, 13.773], [2.348, 10.08, 16.204], [9.884, 2.598, 10.806], [8.912, 4.156, 16.007], [9.303, 4.893, 14.335], [6.399, 8.616, 14.112], [3.319, 8.624, 12.974], [0.293, 7.27, 15.874], [3.487, 0.856, 16.333], [4.694, 3.831, 14.032], [7.049, 7.101, 15.724]]}, "run_times": ["melt and quench of 2 cells with the learned potential PET-MAD, 64 runs (164 atoms): 2,429 to 6,359 s each on 4 vCPUs (AMD EPYC, Intel Xeon).", "r²SCAN relaxation in VASP, 128 runs (164 atoms): 1,006 to 4,947 s each on 16 vCPUs (AMD EPYC, Intel Xeon).", "HSE06 single point in VASP, 4 runs (164 atoms): 1,212 to 1,855 s each on 16 vCPUs (AMD EPYC)."]}